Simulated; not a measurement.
{"formula": "Cs3Sb2Cl9", "space_group": "P-3m1", "property": "the gap and the moments in a hybrid functional", "method": {"name": "a hybrid functional, starting from the crystal as relaxed in r²SCAN+rVV10", "program": "dft", "settings": {"hybrid": "B3LYP"}, "run_in": "B3LYP", "as_run": ["The DFT code calculated the crystal as relaxed in r²SCAN+rVV10, with no atom moved, in B3LYP, which has 20% exact exchange at every range, with parameters fitted to molecules."], "in_general": "Bands and any moments are made self-consistent in the hybrid from the ground state's magnetic order, with atoms held and without spin–orbit coupling. The less a crystal screens, the more exact exchange it needs. In our tests against 125 nonmagnetic solids' measured gaps, HSE06 was mostly nearer where PBE0 gave under 5 eV, which averaged 0.5 too wide. PBE0 was nearer above. Beyond 6.5 eV both fell short. The DFT code gives the levels and the moments, and our own scripts find the band edges among them."}, "notes": ["The DFT code calculated the crystal as relaxed in r²SCAN+rVV10, with no atom moved, in B3LYP, which has 20% exact exchange at every range, with parameters fitted to molecules."], "structure": {"cell": {"a": 7.497, "c": 9.232}, "sites": [["Cs", "1a", 0, 0, 0], ["Cs", "2d", "1/3", "2/3", 0.3311], ["Sb", "2d", "1/3", "2/3", 0.8094], ["Cl", "3e", 0.5, 0, 0], ["Cl", "6i", 0.1714, 0.8286, 0.6611]], "relaxed_in": "r²SCAN+rVV10", "starting_structure": "a measured one from the Crystallography Open Database"}, "values": {"band_gap_by_B3LYP_in_eV": 3.39}, "notes_on_the_results": {"notes": ["Band gap (B3LYP): 3.39 eV, indirect, from Γ to a point near k = (0, 0.17, 0.42). The least direct gap is 3.47 eV, at Γ. r²SCAN+rVV10's own gap is 2.44 eV, and its least direct gap is 2.53 eV. Here k is in the reciprocal axes of the conventional cell."]}, "run_times": {"this_calculation": ["B3LYP single point with band energies (14 atoms, 18 k-points, bands at 3 k-points): 71 s on 16 vCPUs (Intel Xeon)."]}}